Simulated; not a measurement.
{"formula": "Y5Rh2Au", "space_group": "I4/mcm", "property": "Mössbauer parameters", "of": {"nucleus": "197Au"}, "method": {"name": "r²SCAN", "program": "dft", "known_error": "Those of linear gold(I) were 11 to 38% too small, and those of square-planar gold(III) up to 1.9 mm/s off, most of all where the measured one is near zero. These runs use the DFT code's usual PAW data, as the ground state did."}, "notes": ["The hyperfine field rests on the calculated magnetic order, leaves out its orbital and dipolar parts, which can be as large, and isn't given as a value. It has hardly been tested at this nucleus, and may be several times off.", "Spin–orbit coupling is left out, which can move the gradients at and beside Au. In our tests it moved some heavy elements' by next to nothing, and Bi's in Bi₂Se₃ by over half.", "The gradients are those of the magnetic state, whose order, uneven filling of the orbitals or slight distortion can give a site a gradient or an asymmetry that the structure's symmetry forbids.", "The line was fitted to shifts from −1.47 to +2.45 mm/s, so one outside that range may be further off."], "caution": "The crystal's structure or ground state is in some doubt; see the notes after the results.", "structure": {"cell": {"a": 7.582, "c": 13.55}, "sites": [["Y", "4c", 0, 0, 0], ["Y", "16l", 0.1653, 0.6653, 0.1393], ["Rh", "8h", 0.3648, 0.8648, 0], ["Au", "4a", 0, 0, 0.25]], "relaxed_in": "r²SCAN", "starting_structure": "a calculated one from the Alexandria database"}, "values": {"sites": {"Au": {"isomer_shift_mm_per_s": null, "quadrupole_splitting_mm_per_s": -0.04, "Vzz_1e21_V_per_m2": -0.4, "asymmetry": 0, "Vzz_axis": "along c (towards a neighbouring Y)", "contact_hyperfine_field_T": null}}}, "ground_state": {"method": "r²SCAN", "program": "dft", "energy_above_hull_meV_per_atom": 8, "magnetic_order": "ferromagnetic", "kind_of_order_is_decided_in_this_method": false}, "notes_on_the_results": {"notes": ["The parameters are for atoms at rest. Velocities are for the γ ray of 77.3 keV. The splitting has the sign of eQVzz, for the ground level's tabulated quadrupole moment Q of +547 mb (Stone, IAEA, INDC(NDS)-0833, 2021).", "At Au the isomer shift comes out as +5.60 mm/s.", "At Au, a coarser mesh of k-points changes the quadrupole splitting by 0.01 mm/s.", "At Au the calculation gives a contact hyperfine field of +14.2 T, counted as positive along the crystal's net spin moment.", "The isomer shift is against a source in Pt, from the density at the nucleus by a straight line that is fitted to the measured shifts of 12 sites. It misses those by nearly a fifth of their range, so the shift isn't given as a value.", "The remaining notes are on the crystal's structure and ground state.", "The magnetic order is undecided, since the lowest states are too close to rank with confidence. DFT often gives a metal weak moments that the real one lacks, so this one's may not be real."]}, "run_times": {"this_property": ["r²SCAN single point with electric field gradients (16 atoms, 600 k-points, spin-polarised): 2.4 min on 16 vCPUs (Intel Xeon).", "r²SCAN single point with electric field gradients on a coarser k-mesh as a check (16 atoms, 245 k-points, spin-polarised): 3.4 min on 4 vCPUs (Intel Xeon).", "Together these used 51 vCPU-minutes."]}}